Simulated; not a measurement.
{"property": "hyperfine couplings of a paramagnetic defect, as ESR and ENDOR would see them", "host": "diamond", "formula": "C", "defect": "Mg on a site of C next to an interstitial C", "symbol": "Mg_C–C_i", "charge": -1, "spin_S": "1/2", "method": "Every coupling is calculated by DFT, and not measured, in the plane-wave PAW program VASP 6.6.1 (a patched build), with the tensors as in Szász, Hornos, Marsman and Gali (Phys. Rev. B 88, 075202). Each is under its method's name: the screened hybrid HSE06; DD-PBE0, an unscreened hybrid with a share of 1/ε∞ = 0.173 of exact exchange (with ε∞ from r²SCAN in our DFT code); the meta-GGA r²SCAN; or the GGA PBEsol. With less exact exchange a trapped carrier tends to spread further. The cell has 216 sites, on r²SCAN's lattice from our DFT code, with the Γ point alone, a cutoff of 405 eV and the PAW files C and Mg_pv. The starting structure and the spin came from an earlier search over sites, shapes and spins, in r²SCAN and HSE06 in our DFT code. HSE06 relaxed it at that spin, aiming at forces under 0.05 eV/Å. Each method was then made self-consistent at that one structure and spin, from HSE06's orbitals. The contact term includes VASP's perturbative term for the core's polarisation at C, which VASP finds with a GGA's potential in every method. It leaves out the frozen core's polarisation at Mg. The calculation is scalar-relativistic, with no spin–orbit coupling, and so has no g shift and no orbital term. It has no vibrations either. Nuclear spins, moments and abundances are from EasySpin's table, after Stone (IAEA INDC(NDS)-0658 and 0650).", "lab_check": "For nuclei other than transition-metal guests' own, the method passed its check against 73 measured couplings of 45 centres: HSE06's median error in a coupling's size was 7%, with 65 within 30%. DD-PBE0's was 7%, r²SCAN's 10% and PBEsol's 19%. HSE06's median error in 16 measured quadrupole couplings' sizes was 8%, and 58 of 71 centres had the point group of their source's model. Signs weren't checked, and many of the measured values were read from abstracts or from others' tables. Another 8 measured centres have no finished calculation.", "known_error": "In tests in HSE06 on a few centres, the largest coupling of the atom with the most spin changed by up to 7% in a cell twice as large (5 centres, in SiC, AlN, Si₃N₄ and HfO₂), by up to 3% with a higher cutoff and finer grids (9 centres), and by under 1% when relaxed further (10). In the first two of those tests, weaker couplings changed by up to 11% and 6%. All of those were at the Γ point. For five more centres in smaller cells of InGaZnO₄, In₂O₃ and ZnO, three of them at a mean-value point, the higher cutoff and finer grids changed none by over 4%. In narrower gaps the spin reaches further, and the errors are larger: for Se⁺ in Si, in PBEsol, 512 sites on a mesh changed the nearest Si's coupling by about 20%, and a weaker one by over a factor of two. Each PAW file was tested on a few small radicals or free ions, against all-electron X2C in PySCF in the same functional, with the coupling's operator by our own code. Each isotope below has VASP's error in a for the worst test with s-like spin, and for the worst with pure p or d spin, whose a comes from polarisation alone, where there was such a test. Those errors are percentages of the all-electron HSE06 value, and a positive one lies on the side away from zero. With p or d spin, much of r²SCAN's and PBEsol's difference from HSE06 in a is this error in the core's treatment, so b and the atoms' spins compare the functionals more fairly. The field gradients weren't tested in that way. Quadrupole couplings of B, Zn, Ga, Ge and In may be somewhat off. Searching 61 defects again, with three times the random moves, found a lower state at 7 of their 183 stable charges (4%).", "definitions": "Couplings are for H = S·A·I, with the state's whole spin S, and include the sign of the isotope's magnetic moment. The isotropic part a is the contact term. The axial part b is half of the dipolar principal value of largest size, so an axial tensor has a + 2b along its axis and a − b across it. At g = 2, 28.0 MHz splits a line by 1 mT. Vzz is the electric field gradient's principal value of largest size, and η is |Vxx − Vyy|/|Vzz|. In the methods other than HSE06, b and Vzz are from the principal values whose axes lie nearest to HSE06's. An atom's spin is the net spin, in electrons, of all the space that is nearer to it than to any other atom, so a vacancy's is shared among its neighbours. The parts by angular momentum are those within its PAW sphere, which misses much of a diffuse orbital and can take in some of a neighbour's. Places are in Å from the defect's middle. They and the axes are in the Cartesian frame of the primitive cell below. A small v is a vacancy.", "structure_in_HSE06": {"in_words": "One Mg lies 0.32 Å from a 4-fold site of C, with 11 C at 1.88 to 2.58 Å. One C lies 0.71 Å from a 4-fold site of C, with 4 C at 1.34 to 1.51 Å. Those two atoms are 3.42 Å apart. Of the host's other atoms, these have drawn apart: C–C from 1.54 to 2.22 Å and C–C from 1.54 to 2.22 Å.", "atoms_as_element_x_y_z_spin": ["Mg 1.58 -1.58 0.45 0.00", "C -0.65 0.65 -0.86 0.00", "C -0.94 0.94 0.41 0.66", "C -1.82 -0.06 -1.37 0.04", "C 0.06 1.82 -1.37 0.04", "C 0.40 -0.40 -0.55 0.00", "C 2.78 -2.78 -0.39 0.00", "C 2.78 -0.74 1.65 0.00", "C 0.74 -2.78 1.65 0.00", "C -0.01 0.01 0.94 0.00", "C -0.96 -0.96 -2.20 0.01", "C 0.96 0.96 -2.20 0.01"]}, "spin_on_all_atoms_by_element": {"HSE06": {"C": 1.0, "Mg": 0.0}, "DD-PBE0": {"C": 1.0, "Mg": 0.0}, "r²SCAN": {"C": 1.0, "Mg": 0.0}, "PBEsol": {"C": 1.0, "Mg": 0.0}}, "isotopes": {"¹³C": {"I": "1/2", "γ/2π_MHz/T": 10.708, "natural_abundance_percent": 1.07, "tests_on_radicals": {"with s-like spin": {"all_electron_a_in_HSE06_MHz": 288, "VASP's_error_percent": {"HSE06": 1, "r²SCAN": 9, "PBEsol": 5}}, "with pure p spin": {"all_electron_a_in_HSE06_MHz": 83.2, "VASP's_error_percent": {"HSE06": 5, "r²SCAN": 40, "PBEsol": 19}}, "VASP's_error_in_b_in_HSE06_percent": 3}}, "²⁵Mg": {"I": "5/2", "γ/2π_MHz/T": -2.608, "Q_barn": 0.199, "natural_abundance_percent": 10.0, "tests_on_radicals": {"with s-like spin": {"all_electron_a_in_HSE06_MHz": -177, "VASP's_error_percent": {"HSE06": 0, "r²SCAN": -6, "PBEsol": 0}}, "VASP's_error_in_b_in_HSE06_percent": 1}}}, "about_the_shells": "No symmetry was imposed on the runs. The approximate point group has those of the crystal's operations that keep the nearby atoms within 0.07 Å (0.2 Å in a flexible network, if its bonds match), and the main spins and their couplings within 15%, in HSE06 or on a mesh if one was run. Spins and tensors are averaged over it, since the supercell and its k-point often have less symmetry than the defect. Where they split like nuclei by more than that, the group found is too low. A shell is the nuclei of one element that lie about as far from the defect's middle and whose principal values match within about 5% of the largest, by symmetry or by chance. Its values are their mean, and its place, neighbours and axis are those of one of them. Only the defect's own atoms, those with the most spin and the most strongly coupled are given, and none that lies nearly as close to the defect's image in the next cell. The values are for one frozen structure, whose spin can be gathered on fewer atoms than ESR finds. A real centre that hops or tunnels between like distortions shows their average, and one on another of the host's sites may differ.", "approximate_point_group": "Cs", "shells": [{"nucleus": "¹³C", "count": 1, "role": "the defect's own and the one with the most spin in HSE06", "place_Å": "-0.94 0.94 0.41", "neighbours": "3 C at 1.34 to 1.41 Å", "spin_on_each_atom": {"HSE06": 0.663, "DD-PBE0": 0.652, "r²SCAN": 0.668, "PBEsol": 0.603}, "spin_in_its_sphere_in_HSE06": {"s": 0.026, "p": 0.43}, "isotropic_a_MHz": {"HSE06": 86.5, "DD-PBE0": 77.4, "r²SCAN": 135, "PBEsol": 51.4}, "core's_part_of_a_in_HSE06_MHz": -95.0, "axial_b_MHz": {"HSE06": 79.9, "DD-PBE0": 79.1, "r²SCAN": 82.4, "PBEsol": 73.2}, "principal_values_in_HSE06_MHz": [246, 7.69, 5.67], "axis_of_b_in_HSE06": "0.71 0.71 0.00"}, {"nucleus": "¹³C", "count": 1, "role": "the defect's own", "place_Å": "-0.65 0.65 -0.86", "from_the_nearest_atom_with_the_most_spin_Å": 1.34, "neighbours": "4 C at 1.34 to 1.51 Å", "spin_on_each_atom": {"HSE06": 0.001, "DD-PBE0": 0.003, "r²SCAN": -0.003, "PBEsol": 0.009}, "spin_in_its_sphere_in_HSE06": {"s": -0.004, "p": -0.014}, "isotropic_a_MHz": {"HSE06": -26.3, "DD-PBE0": -24.3, "r²SCAN": -25.3, "PBEsol": -18.9}, "core's_part_of_a_in_HSE06_MHz": 2.73, "axial_b_MHz": {"HSE06": -2.01, "DD-PBE0": -2.07, "r²SCAN": -1.91, "PBEsol": -2.2}, "principal_values_in_HSE06_MHz": [-30.3, -25.1, -23.5], "axis_of_b_in_HSE06": "-0.69 0.69 -0.22"}, {"nucleus": "²⁵Mg", "count": 1, "role": "the defect's own", "place_Å": "1.58 -1.58 0.45", "from_the_nearest_atom_with_the_most_spin_Å": 3.57, "neighbours": "11 C at 1.88 to 2.58 Å", "spin_on_each_atom": {"HSE06": 0.001, "DD-PBE0": 0.001, "r²SCAN": 0.001, "PBEsol": 0.002}, "isotropic_a_MHz": {"HSE06": -0.15, "DD-PBE0": -0.15, "r²SCAN": -0.16, "PBEsol": -0.19}, "axial_b_MHz": {"HSE06": 0.07, "DD-PBE0": 0.08, "r²SCAN": 0.08, "PBEsol": 0.12}, "principal_values_in_HSE06_MHz": [-0.25, -0.18, 0.0], "axis_of_b_in_HSE06": "0.00 0.00 1.00", "quadrupole_coupling_eQVzz/h_MHz": {"HSE06": 19.1, "DD-PBE0": 19.0, "r²SCAN": 17.5, "PBEsol": 19.0}, "η_in_HSE06": 0.14}, {"nucleus": "¹³C", "count": 2, "place_Å": "-1.82 -0.06 -1.37", "from_the_nearest_atom_with_the_most_spin_Å": 2.22, "neighbours": "4 C at 1.46 to 1.59 Å", "spin_on_each_atom": {"HSE06": 0.042, "DD-PBE0": 0.042, "r²SCAN": 0.044, "PBEsol": 0.042}, "spin_in_its_sphere_in_HSE06": {"s": 0.009, "p": 0.026}, "isotropic_a_MHz": {"HSE06": 63.7, "DD-PBE0": 63.3, "r²SCAN": 68.1, "PBEsol": 63.9}, "core's_part_of_a_in_HSE06_MHz": -4.28, "axial_b_MHz": {"HSE06": 5.7, "DD-PBE0": 5.67, "r²SCAN": 5.86, "PBEsol": 5.5}, "principal_values_in_HSE06_MHz": [75.1, 58.5, 57.4], "axis_of_b_in_HSE06": "0.49 0.41 0.76"}, {"nucleus": "¹³C", "count": 2, "place_Å": "-2.74 0.91 1.62", "from_the_nearest_atom_with_the_most_spin_Å": 2.17, "neighbours": "4 C at 1.50 to 1.56 Å", "spin_on_each_atom": {"HSE06": 0.035, "DD-PBE0": 0.035, "r²SCAN": 0.035, "PBEsol": 0.035}, "spin_in_its_sphere_in_HSE06": {"s": 0.006, "p": 0.017}, "isotropic_a_MHz": {"HSE06": 44.2, "DD-PBE0": 43.4, "r²SCAN": 46.8, "PBEsol": 40.8}, "core's_part_of_a_in_HSE06_MHz": -2.79, "axial_b_MHz": {"HSE06": 4.08, "DD-PBE0": 4.05, "r²SCAN": 4.15, "PBEsol": 3.91}, "principal_values_in_HSE06_MHz": [52.3, 40.4, 39.7], "axis_of_b_in_HSE06": "0.63 0.47 -0.62"}, {"nucleus": "¹³C", "count": 2, "place_Å": "-0.91 -0.94 1.65", "from_the_nearest_atom_with_the_most_spin_Å": 2.25, "neighbours": "4 C at 1.49 to 1.56 Å", "spin_on_each_atom": {"HSE06": 0.03, "DD-PBE0": 0.03, "r²SCAN": 0.031, "PBEsol": 0.03}, "spin_in_its_sphere_in_HSE06": {"s": 0.005, "p": 0.016}, "isotropic_a_MHz": {"HSE06": 34.0, "DD-PBE0": 33.3, "r²SCAN": 36.0, "PBEsol": 30.4}, "core's_part_of_a_in_HSE06_MHz": -2.81, "axial_b_MHz": {"HSE06": 3.7, "DD-PBE0": 3.69, "r²SCAN": 3.79, "PBEsol": 3.62}, "principal_values_in_HSE06_MHz": [41.4, 30.7, 30.0], "axis_of_b_in_HSE06": "0.44 0.66 -0.61"}, {"nucleus": "¹³C", "count": 1, "place_Å": "-0.01 0.01 0.94", "from_the_nearest_atom_with_the_most_spin_Å": 1.41, "neighbours": "4 C at 1.41 to 1.60 Å and 1 Mg at 2.31 Å", "spin_on_each_atom": {"HSE06": -0.003, "DD-PBE0": -0.001, "r²SCAN": -0.008, "PBEsol": 0.006}, "spin_in_its_sphere_in_HSE06": {"s": -0.004, "p": -0.02}, "isotropic_a_MHz": {"HSE06": -27.6, "DD-PBE0": -25.5, "r²SCAN": -28.9, "PBEsol": -19.4}, "core's_part_of_a_in_HSE06_MHz": 3.87, "axial_b_MHz": {"HSE06": -1.02, "DD-PBE0": -1.1, "r²SCAN": -0.89, "PBEsol": -1.36}, "principal_values_in_HSE06_MHz": [-29.7, -27.4, -25.8], "axis_of_b_in_HSE06": "-0.41 0.41 0.81"}, {"nucleus": "¹³C", "count": 1, "place_Å": "-1.87 1.87 0.83", "from_the_nearest_atom_with_the_most_spin_Å": 1.38, "neighbours": "4 C at 1.38 to 1.55 Å", "spin_on_each_atom": {"HSE06": 0.001, "DD-PBE0": 0.003, "r²SCAN": -0.004, "PBEsol": 0.011}, "spin_in_its_sphere_in_HSE06": {"s": -0.004, "p": -0.016}, "isotropic_a_MHz": {"HSE06": -25.5, "DD-PBE0": -23.6, "r²SCAN": -26.2, "PBEsol": -18.1}, "core's_part_of_a_in_HSE06_MHz": 3.08, "axial_b_MHz": {"HSE06": -1.73, "DD-PBE0": -1.75, "r²SCAN": -1.6, "PBEsol": -1.87}, "principal_values_in_HSE06_MHz": [-29.0, -24.7, -22.9], "axis_of_b_in_HSE06": "0.01 -0.01 1.00"}], "agreement_between_methods": {"about": "Each is against HSE06. The overlap is 1 − Σ|s − s′|/Σ(|s| + |s′|) over all atoms, and is 1 where their spins are the same. The counts and the mean are over the shells above that have a principal value of 5 MHz or more in HSE06, and the mean is of the changes' sizes, in the principal value whose axis lies nearest to that of HSE06's largest.", "DD-PBE0": {"overlap_of_the_atoms'_spins": 0.99, "shells_with_the_same_sign_of_a": "7 of 7", "same_strongest_shell": true, "mean_change_in_the_largest_principal_value_percent": 4}, "r²SCAN": {"overlap_of_the_atoms'_spins": 0.98, "shells_with_the_same_sign_of_a": "7 of 7", "same_strongest_shell": true, "mean_change_in_the_largest_principal_value_percent": 7}, "PBEsol": {"overlap_of_the_atoms'_spins": 0.94, "shells_with_the_same_sign_of_a": "7 of 7", "same_strongest_shell": true, "mean_change_in_the_largest_principal_value_percent": 16}}, "host_crystal": {"space_group": "Fd-3m", "primitive_cell_Å": ["0.0000 1.7799 -1.7799", "-1.7799 -1.7799 0.0000", "0.0000 1.7799 1.7799"], "supercell_matrix": [[-3, 0, 3], [-3, 0, -3], [-3, -6, -3]], "nearest_image_Å": 10.7}, "run_times": ["a rough start in PBEsol or PBEsol+U, an HSE06 relaxation, and the couplings in HSE06 and then in the three other methods, in VASP (217 atoms): 2,746 s on 16 vCPUs (AMD EPYC)."]}